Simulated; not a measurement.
{"formula": "Li2MnV(PO4)2(OH)2", "space_group": "P-1", "property": "effective masses", "method": {"name": "r²SCAN+U without spin–orbit coupling or phonons, as the bare bands' conductivity masses, averaged over each edge's carriers at 300 K", "program": "The DFT code and BoltzTraP2 26.3.1"}, "notes": ["A carrier's mass is the harmonic mean over directions.", "The distance to the next band is the least at one k-point, among the states within 0.1 eV of the edge.", "The moments are held in their order, which a real crystal may have lost at 300 K. Another order, even of nearly the same energy, can halve or double a heavy mass.", "Values are capped at 50 mₑ. A heavier mass is only rough, and the interpolation's noise can make it far too light.", "These masses can depend strongly on the U, and with the same U two codes differed by a quarter in one of our tests. Real carriers in such a crystal may hop as small polarons, which are left out.", "The remaining notes are on the crystal's structure and ground state.", "In our tests on oxides, the gap in r²SCAN with a U missed measured ones by 0.5 eV on average, and was about as often too wide as too narrow.", "r²SCAN+U can choose the wrong magnetic order, or give one to a crystal that really has none."], "caution": "Some of these results are doubtful; see the notes after them.", "structure": {"cell": {"a": 5.148, "b": 5.372, "c": 7.215, "alpha": 104.64, "beta": 110.49, "gamma": 99.29}, "sites": [["Li", "2i", 0.2498, 0.6063, 0.1756], ["Mn", "1a", 0, 0, 0], ["V", "1b", 0, 0, 0.5], ["H", "2i", 0.36, 0.0679, 0.3412], ["P", "2i", 0.3244, 0.6325, 0.769], ["O", "2i", 0.117, 0.6377, 0.8771], ["O", "2i", 0.1611, 0.9529, 0.2713], ["O", "2i", 0.2688, 0.794, 0.6171], ["O", "2i", 0.3135, 0.3434, 0.6535], ["O", "2i", 0.3614, 0.2486, 0.0646]], "relaxed_in": "r²SCAN+U (U = 1.7 eV on Mn and 1 eV on V)", "starting_structure": "a calculated one from the Materials Project"}, "values": {"electron_mass_mₑ": 34, "electron_masses_by_direction_mₑ": {"at 11° from [111]": 15, "at 8° from [11−1]": "over 50", "at 5° from [1−10]": "over 50"}, "electron_density_of_states_mass_mₑ": 19, "effective_density_of_conduction_states_at_300_K_per_cm3": 2.1e+21, "distance_to_the_next_conduction_band_of_its_spin_eV": 0.45, "hole_mass_mₑ": 23, "hole_masses_by_direction_mₑ": {"at 10° from [111]": 13, "at 7° from [11−1]": 23, "at 6° from [1−10]": "over 50"}, "hole_density_of_states_mass_mₑ": 17, "effective_density_of_valence_states_at_300_K_per_cm3": 1.7e+21, "distance_to_the_next_valence_band_of_its_spin_eV": 0.18}, "ground_state": {"method": "r²SCAN+U", "program": "dft", "energy_above_hull_meV_per_atom": 10, "magnetic_order": "antiferromagnetic", "kind_of_order_is_decided_in_this_method": false}, "notes_on_the_results": {"notes": ["Electrons: 15.1 mₑ at 11° from [111], 53 at 8° from [11−1] and 260 at 5° from [1−10], with a harmonic mean of 33.7. Their density-of-states mass, with all bands and valleys, is 19.2 mₑ. At the edge's own wavevector, the next band of its spin lies 0.54 eV higher. Among the states within 0.1 eV of the edge, that vertical distance falls to about 0.45 eV.", "Holes: 12.8 mₑ at 10° from [111], 23.3 at 7° from [11−1] and 110 at 6° from [1−10], with a harmonic mean of 23.2. Their density-of-states mass, with all bands and valleys, is 16.7 mₑ. At the edge's own wavevector, the next band of its spin lies 0.33 eV lower. Among the states within 0.1 eV of the edge, that vertical distance falls to about 0.18 eV.", "The gap of these bands, 1.25 eV, is well under HSE06's, 2.74, but HSE06 can overstate the gaps of such compounds, so either may be the nearer.", "The magnetic cell is twice as large as the crystal's primitive cell. That folds the bands, so the next band can be the same one, brought from another wavevector.", "The remaining notes are on the crystal's structure and ground state.", "The magnetic order is undecided, since the lowest states are too close to rank with confidence.", "The gap depends on the order: in r²SCAN+U and on the same k-points, another state, with a net moment of 6.0 μB per formula unit, has a gap that is 0.15 eV narrower."], "on_the_method": {"known_error": "We have no test on magnets or on bands as narrow as its electrons' and holes', whose masses depend strongly on the functional and the U, and whose real carriers often hop as small polarons."}}, "run_times": {"this_property": ["r²SCAN+U single point with band energies, 5 runs (36 atoms, 144 k-points, spin-polarised): from 36 s (bands at 1 k-point) to 2.0 min (bands at 112 k-points) on 16 vCPUs (Intel Xeon), summing to 6.8 min.", "BoltzTraP2, band interpolation and Boltzmann transport (36 atoms, 6 bands, 158 irreducible k-points): 5 s on 4 vCPUs (Intel Xeon).", "Together these used 1.8 vCPU-hours."]}}